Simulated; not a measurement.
{"formula": "ZnSnF6", "space_group": "P-31c", "property": "spin–orbit splittings at the band edges", "method": {"name": "r²SCAN with spin–orbit coupling", "program": "dft", "known_error": "In our tests on 11 semiconductors with no atom heavier than tellurium, r²SCAN's split-off energies were typically 5% under the measured ones (in Carrier and Wei, arXiv:cond-mat/0403409), while its gaps are usually too narrow, and its spin splittings have had only one test against measurement (Sakano et al., arXiv:1205.3005)."}, "notes": ["The bands, and so the gap, were made self-consistent with spin–orbit coupling, with no atom moved.", "The crystal has an inversion, which with time reversal keeps every level twofold, so no band's spins are split.", "The remaining notes are on the crystal's structure and ground state.", "The gap of a halide in r²SCAN is typically 25 to 35% too narrow, by our tests."], "caution": "The crystal's structure or ground state is in some doubt; see the notes after the results.", "values": {"r²SCAN_gap_without_the_coupling_eV": 4.64, "r²SCAN_gap_with_the_coupling_eV": 4.63, "valence_top_at": "Γ", "conduction_bottom_at": "Γ", "valence_spin_splitting_meV": 0, "valence_spin_splitting_coefficient_α_eV_Å": 0, "conduction_spin_splitting_meV": 0, "conduction_spin_splitting_coefficient_α_eV_Å": 0}, "structure": {"cell": {"a": 5.024, "c": 9.459}, "sites": [["Zn", "2c", "1/3", "2/3", 0.25], ["Sn", "2b", 0, 0, 0], ["F", "12i", 0.0251, 0.3311, 0.1221]], "relaxed_in": "r²SCAN", "starting_structure": "a calculated one from the Alexandria database"}, "ground_state": {"method": "r²SCAN", "program": "dft", "energy_above_hull_meV_per_atom": 7, "magnetic_order": "none"}, "notes_on_the_results": {"notes": ["Without the coupling, neither edge is a threefold level that lies clear of the other bands, so no split-off energy is given.", "The remaining notes are on the crystal's structure and ground state.", "The crystal lies 7 meV per atom above another structure of this formula, one from the Materials Project in space group R-3."]}, "run_times": {"this_property": ["r²SCAN+SOC single point with band energies (16 atoms, 48 k-points, with a search for the band edges over many further k-points): 12 s on 16 vCPUs (AMD EPYC)."]}}